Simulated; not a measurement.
{"formula": "Sc2MgTiO", "space_group": "P4/mmm", "property": "optical response and colour of a metal", "method": {"name": "r²SCAN", "program": "dft", "known_error": "In our tests on 21 metals, its reflectance near 633 nm missed the measured one by 4 percentage points in the median, but by 19 to 28 in copper, TiN and AuAl₂, and in an earlier test by 38 in VN."}, "notes": ["The spectrum is that of independent particles, without local fields or spin–orbit coupling. The free electrons' damping isn't calculated, but taken as 0.1 eV. The transitions between bands are smeared by 0.1 eV, and their lifetimes, which would smooth peaks and dips, are left out.", "A reflectance is a flat surface's at normal incidence, and the colour is that of its mirror reflection in daylight. They and ε are means over polarisations. The film is free-standing and has that mean ε, and the sunlight is AM1.5G. The sphere is far smaller than the wavelength, and a value for a range is a mean over photon energy. The dip is the lowest clear local minimum from 390 to 750 nm, and its place is only rough.", "These are the figures of the magnetic order that is given, and can change much with that order. The plasma energy and colour can be far off if the moments are false.", "The lowest plasmon is taken as the first energy at which ε₁ rises through zero with an ε₂ under 2, or under 5 if that zero is sharp. The strongest peak of energy loss can lie far higher.", "The remaining notes are on the crystal's structure and ground state.", "r²SCAN can give a metal moments that are too large, or that the real one lacks, and can choose the wrong order."], "values": {"unscreened_plasma_energy_of_free_electrons_eV": 1.94, "least_unscreened_plasma_energy_over_polarisations_eV": 1.87, "polarisation_of_plasmon_and_onset": "none, as they are those of the mean ε", "lowest_plasmon_eV": 7.16, "interband_onset_eV": null, "reflectance_percent": {"450 nm": 49, "550 nm": 44, "633 nm": 48, "650 nm": 49}, "permittivity_at_633_nm": {"ε1": 0.53, "ε2": 15}, "dip_in_reflectance": {"wavelength_nm": 550, "reflectance_percent": 44}, "interband_ε2": {"0.5 eV": 32, "0.75 eV": 44, "1 eV": 34, "1.25 eV": 24, "1.5 eV": 23, "2 eV": 14, "3 eV": 12, "5 eV": 6.9}, "colour_CIELAB": {"L*": 73, "a*": 3, "b*": -2, "C*": 4}, "sunlight_absorbed_by_an_opaque_piece_percent": 48, "daylight_through_a_10_nm_film_percent": 32, "width_of_hyperbolic_range_eV": 0.0, "absorption_of_a_small_sphere_in_water_um2_per_um3": {"400 to 700 nm": 18, "700 to 1350 nm": 6.0}, "mean_interband_ε2_from_800_to_2500_nm": 32}, "structure": {"cell": {"a": 4.429, "c": 4.308}, "sites": [["Sc", "2e", 0, 0.5, 0.5], ["Mg", "1a", 0, 0, 0], ["Ti", "1c", 0.5, 0.5, 0], ["O", "1d", 0.5, 0.5, 0.5]], "relaxed_in": "r²SCAN", "starting_structure": "a calculated one from the Alexandria database"}, "ground_state": {"method": "r²SCAN", "program": "dft", "energy_above_hull_meV_per_atom": 88, "magnetic_order": "antiferromagnetic"}, "notes_on_the_results": {"notes": ["The free electrons' plasma energy is 1.94 eV (2.0 across c and 1.9 along c). The mean ε₁ first rises through zero at 0.26 eV, but with an ε₂ of 37 that is too damped to count as a plasmon. The lowest zero that is sharp, or has little loss, is the plasmon at 7.16 eV. By axis, the lowest plasmons are: 7.06 eV (a zero at 0.26 eV is too damped) across c and none under 8 eV (a zero at 0.26 eV is too damped) along c.", "Up to 8 eV, the mean ε₂ of the transitions between bands has local peaks of 44 at 0.8 eV and 2.7 at 7.5 eV. It is already over 1 at 0.3 eV, the lowest energy that is looked at, so no onset is given. A clear window, in which it stays under 1 just above the plasmon, is looked for only where the plasmon lies under 5 eV.", "At 633 nm, by axis, ε is 2.3 + 14i across c and −3.0 + 15i along c. Depending on the polarisation, it reflects 45% across c and 54% along c, a contrast of 8 points by the unrounded values.", "The absorption of a small sphere of it in water has no strong, clear peak between 0.5 and 5 eV, but rises to 75 μm² per μm³ by 5 eV. The sphere's plasmon needs ε₁ near −3.5 and a small ε₂.", "From 1.50 eV to 2.20 eV, ε₁ is negative for one polarisation and positive for another, and that is the widest of several such stretches. But to count as hyperbolic it has to be larger in size than ε₂ in both, and no such range is 0.05 eV wide. Within that stretch it comes nearest at 2.01 eV, where ε is 2.7 + 14i across c and −2.7 + 14i along c."]}, "run_times": {"this_property": ["r²SCAN single point with independent-particle optics (10 atoms, 8×8×8 k-mesh, 133 bands, k·p interpolation between the k-points, spin-polarised): 4.5 min on 4 vCPUs (Intel Xeon)."]}}